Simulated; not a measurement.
{"material": "an amorphous solid of 10.0% As, 32.5% Ge, 57.5% Se by atoms", "nominal_atomic_percent": {"As": 10.0, "Ge": 32.5, "Se": 57.5}, "how_its_cells_were_made": "A learned potential (a NEP) cooled 6 melts of about 100 atoms (starting temperature 1200 K) at 0.7 K/ps, under 0.3 GPa, and another, PET-MAD, annealed them. VASP, in r²SCAN+rVV10 without spin, then relaxed each glass's atoms and volume at 0 K. The melts were cooled under a load, which was chosen to bring six trial glasses near their measured densities. So fast a quench leaves more disorder than a real glass has, and the composition may really crystallise or unmix.", "cell": "Number 4 of 6. One cell's values scatter about the glass's.", "atoms_in_the_cell": {"As": 10, "Ge": 33, "Se": 58}, "structure": {"method": "A learned potential's quench, last relaxed in r²SCAN+rVV10 by our DFT code.", "cubic_cell_side_angstrom": 14.278, "positions_angstrom": {"As": [[2.71, 5.16, 1.33], [3.92, 2.64, 3.3], [12.91, 1.3, 12.22], [10.59, 7.3, 14.16], [0.3, 0.63, 5.91], [5.52, 1.35, 8.32], [3.49, 11.48, 11.6], [6.75, 13.8, 13.44], [2.1, 4.3, 3.61], [6.05, 12.44, 1.11]], "Ge": [[8.49, 10.74, 4.5], [13.19, 6.6, 6.42], [7.55, 9.49, 7.91], [11.13, 13.92, 12.68], [2.39, 8.42, 2.52], [11.0, 12.46, 9.6], [7.55, 9.1, 11.41], [13.15, 8.21, 3.15], [0.74, 9.82, 5.45], [6.14, 1.69, 5.93], [11.98, 6.41, 9.99], [9.68, 8.22, 7.12], [9.72, 4.33, 1.55], [0.45, 3.37, 7.33], [14.16, 11.84, 11.51], [6.46, 6.48, 9.31], [12.14, 3.64, 13.13], [2.83, 0.62, 9.43], [13.97, 4.94, 10.59], [9.5, 7.49, 3.47], [8.18, 1.16, 0.37], [4.11, 3.44, 11.12], [6.15, 8.29, 4.85], [2.18, 9.27, 12.01], [11.96, 1.65, 1.45], [8.82, 0.51, 7.88], [11.09, 9.95, 12.07], [0.37, 0.84, 3.5], [1.86, 5.75, 9.59], [7.18, 2.91, 9.37], [1.91, 11.89, 3.57], [4.76, 6.82, 11.11], [6.85, 13.76, 3.09]], "Se": [[10.22, 14.09, 0.66], [3.48, 5.32, 12.47], [1.71, 12.52, 12.85], [5.66, 8.36, 12.69], [2.2, 2.08, 6.33], [10.45, 13.14, 7.4], [5.38, 3.71, 4.93], [12.35, 11.76, 13.22], [2.98, 12.48, 9.46], [4.66, 14.17, 0.22], [11.82, 5.39, 0.82], [4.56, 3.62, 1.19], [8.51, 1.81, 5.91], [8.97, 9.88, 13.18], [9.41, 13.13, 11.24], [2.07, 7.96, 4.83], [8.96, 12.96, 3.88], [2.15, 13.94, 2.48], [12.51, 14.22, 3.14], [5.28, 13.98, 4.89], [13.51, 8.93, 7.08], [2.28, 11.63, 5.94], [0.48, 7.8, 1.3], [8.91, 3.24, 13.8], [6.46, 3.48, 11.54], [7.29, 4.77, 7.92], [11.02, 10.08, 9.7], [7.04, 10.84, 9.9], [9.41, 2.1, 9.54], [12.82, 5.92, 4.22], [0.2, 9.74, 10.59], [13.24, 13.27, 9.79], [5.54, 8.13, 7.87], [12.38, 8.05, 12.66], [3.24, 1.37, 11.76], [6.8, 13.67, 8.51], [8.1, 6.94, 5.69], [10.46, 9.95, 5.46], [13.99, 10.95, 3.6], [1.2, 5.68, 7.09], [3.66, 4.25, 8.91], [4.17, 7.0, 1.93], [7.68, 9.25, 2.82], [11.2, 8.84, 1.62], [10.8, 4.69, 11.38], [13.0, 2.51, 5.99], [11.72, 5.3, 7.68], [2.97, 7.96, 9.86], [6.56, 10.67, 5.96], [10.56, 2.89, 3.15], [8.5, 7.24, 10.31], [3.36, 10.57, 2.22], [8.13, 5.97, 1.92], [7.25, 1.71, 2.45], [0.15, 4.46, 12.85], [0.04, 2.78, 9.57], [0.51, 2.94, 2.38], [13.94, 0.52, 14.08]]}}, "density": {"method": "The volume that VASP's r²SCAN+rVV10 gave after the learned potential's quench.", "known_error": "It was about 4% under the measured density in 32 chalcogenide glasses and films.", "g_per_cm3": 4.41}, "thermal_conductivity": {"method": "Calculated by the harmonic theory of Allen and Feldman, in r²SCAN+rVV10 without spin, by our plane-wave PAW DFT code. That relaxed the cell's atoms again at its volume, to 0.003 eV/Å, and found its force constants by perturbation theory, at 300 eV and Γ. They were interpolated to 4×4×4 wavevectors, with the long-ranged forces of the Born charges. A mode's diffusivity sums its couplings to the others by the heat flux, and we gave that sum's delta function a Gaussian's standard deviation of 0.42 meV, which is four spacings of the lower half of the modes. The modes have Bose–Einstein statistics, and the structure is frozen at every temperature. Anharmonicity, the long free paths of sound waves, any electrons' heat and a film's interfaces are left out.", "known_error": "It usually reads low, and it failed its check on changes. For about 35 chalcogenide glasses and films at room temperature, it gave a median of about 0.75 of the measured value, and 0.6 to 1.15 for eight in ten. Most bulk selenides read about 0.7, as did Ge₂Sb₂Te₅, the best-measured film, while one laboratory's films and two Te-rich glasses mostly read high. It followed the changes among bulk Ge–Ga–Se glasses, but among like tellurides it did worse than assuming none. Other temperatures are unchecked, and many such glasses soften or crystallise below 600 K.", "at_300_k_w_per_m_k": 0.15, "along_x_y_and_z_at_300_k_w_per_m_k": [0.12, 0.194, 0.135], "by_temperature_w_per_m_k": {"100 K": 0.132, "150 K": 0.142, "200 K": 0.146, "250 K": 0.148, "300 K": 0.15, "400 K": 0.151, "500 K": 0.152, "600 K": 0.152}}, "dielectric_response": {"method": "Perturbation theory in r²SCAN+rVV10 by our DFT code, on one shifted k-point, with the ions' part from the harmonic modes at Γ. One soft mode can dominate that part in a cell.", "known_error": "These weren't checked against measurements, and defect levels in a quenched cell's gap can inflate them. In 99 chalcogenide cells the electronic constant was a median 6% above that of a method in VASP, and the static one 9%.", "electronic_dielectric_constant": 7.9, "static_dielectric_constant": 12.5, "mean_born_charges_e": {"As": 0.75, "Ge": 2.2, "Se": -1.38}}, "run_times": ["r²SCAN+rVV10 relaxation, perturbation theory with a field and Allen–Feldman sums in our DFT code (101 atoms): 1,289 s on 16 vCPUs (AMD EPYC)."]}